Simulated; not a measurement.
{"series": "Core levels after adsorption of BCl3 on the metals, nitrides and oxides that meet in selective deposition", "what_changes": "the surface", "about": "These values are gathered from the members' own records, and the series may have further members that aren't given here. A pair of members is compared in the methods that have both. The methods disagree on it if two put it in opposite orders, each by more than any stated margin, and it's otherwise too close to tell if one is within that margin. Signs are counted likewise. A percentage is null where the mean size is within the margin. Agreement between methods doesn't show that they're right.", "quantities": [{"quantity": "B 1s binding energy from the Fermi level, in eV", "methods_and_checks": ["Plane-wave PAW DFT in VASP 6.6.1, as the difference of total energies with and without a core hole, corrected on a surface for the hole's periodic images. Each functional takes the same structure, which r²SCAN+rVV10 in our DFT code relaxed, mostly from a learned potential's proposal. Each element's binding energies are tied to one measured line, so the functionals' agreement on their size shows little, and it's their changes between members that test them. The runs have a frozen core, and on our test molecules r²SCAN's 2p shifts of Al, Si, P and S were on average 6 to 7% larger than all-electron PySCF's, by up to 0.6 eV, and some metals' were off by as large a share or more. A small shift whose initial- and final-state parts nearly cancel can be off by a larger one. A member with unlike atoms of an element gives the sort that its note names. Unless the quantity names an element, that atom can be of another element from one member to the next, as the one that binds comes first. Outside metals each face has its own zero, its vacuum level, so a change of binding energy between faces includes that of their potentials, and spectra wouldn't show it as it stands. Members can differ in their site and coverage, and their own records have the known errors."], "members": [{"member": "bare Cu(111)", "note": "1s of B in BCl3, bonded to 3 Cl, and to 3 Cu of the surface; its sort is unchecked against measurements", "r²SCAN": 191.44, "RPBE": 191.74, "PBEsol": 191.71}, {"member": "bare Co(0001)", "note": "1s of B in BCl3, bonded to 3 Cl, and to 3 Co of the surface; its sort is unchecked against measurements", "r²SCAN": 191.5, "RPBE": 191.81, "PBEsol": 191.76}, {"member": "bare Ru(0001)", "note": "1s of B in BCl3, bonded to 3 Cl, and to 3 Ru of the surface; its sort is unchecked against measurements", "r²SCAN": 191.76, "RPBE": 192.0, "PBEsol": 191.94}, {"member": "Ru(0001), with a quarter layer of O in hcp hollows (2×2)", "note": "1s of B in BCl3, bonded to 3 Cl, and to Ru of the surface; its sort is unchecked against measurements", "r²SCAN": 190.91, "RPBE": 191.22, "PBEsol": 191.17}, {"member": "bare Mo(110)", "note": "1s of B in BCl3, bonded to 3 Cl, and to 3 Mo of the surface; its sort is unchecked against measurements", "r²SCAN": 191.7, "RPBE": 191.97, "PBEsol": 191.92}, {"member": "bare W(110)", "note": "1s of B in BCl3, bonded to 3 Cl, and to 3 W of the surface; its sort is unchecked against measurements", "r²SCAN": 191.78, "RPBE": 192.05, "PBEsol": 192.0}, {"member": "bare TiN(100)", "note": "1s of B in BCl3, bonded to 3 Cl, and to N of the surface; its sort is unchecked against measurements", "r²SCAN": 192.93, "RPBE": 193.01, "PBEsol": 192.91}, {"member": "TiN(111), with a full layer of O in the places of the next N, and H on one O in three", "note": "1s of B in BCl3, bonded to 3 Cl, and to O of the surface; its sort is unchecked against measurements", "r²SCAN": 193.07, "RPBE": 193.15, "PBEsol": 193.05}], "agreement": {"margin": 0.1, "all methods": {"on_each_member's_sign": {"agree": 8, "disagree": 0}, "on_each_pair's_order": {"agree": 24, "disagree": 0, "too_close_to_tell": 4}}, "RPBE against r²SCAN": {"on_each_member's_sign": {"agree": 8, "disagree": 0}, "on_each_pair's_order": {"agree": 24, "disagree": 0, "too_close_to_tell": 4}, "mean_difference": 0.233, "mean_absolute_difference_as_percent_of_the_mean_size": 0.1, "mean_absolute_difference_in_changes_between_members_as_percent_of_their_mean_size": 12.5}, "PBEsol against r²SCAN": {"on_each_member's_sign": {"agree": 8, "disagree": 0}, "on_each_pair's_order": {"agree": 24, "disagree": 0, "too_close_to_tell": 4}, "mean_difference": 0.171, "mean_absolute_difference_as_percent_of_the_mean_size": 0.1, "mean_absolute_difference_in_changes_between_members_as_percent_of_their_mean_size": 15.6}}}, {"quantity": "shift from free BCl3's B bonded to 3 Cl, in eV", "methods_and_checks": ["Plane-wave PAW DFT in VASP 6.6.1, as the difference of total energies with and without a core hole, corrected on a surface for the hole's periodic images. Each functional takes the same structure, which r²SCAN+rVV10 in our DFT code relaxed, mostly from a learned potential's proposal. Each element's binding energies are tied to one measured line, so the functionals' agreement on their size shows little, and it's their changes between members that test them. The runs have a frozen core, and on our test molecules r²SCAN's 2p shifts of Al, Si, P and S were on average 6 to 7% larger than all-electron PySCF's, by up to 0.6 eV, and some metals' were off by as large a share or more. A small shift whose initial- and final-state parts nearly cancel can be off by a larger one. A member with unlike atoms of an element gives the sort that its note names. Unless the quantity names an element, that atom can be of another element from one member to the next, as the one that binds comes first. Outside metals each face has its own zero, its vacuum level, so a change of binding energy between faces includes that of their potentials, and spectra wouldn't show it as it stands. Members can differ in their site and coverage, and their own records have the known errors."], "members": [{"member": "bare Cu(111)", "note": "1s of B in BCl3, bonded to 3 Cl, and to 3 Cu of the surface; counted from free BCl3's B bonded to 3 Cl; its sort is unchecked against measurements", "r²SCAN": -3.69, "RPBE": -3.63, "PBEsol": -3.34}, {"member": "bare Co(0001)", "note": "1s of B in BCl3, bonded to 3 Cl, and to 3 Co of the surface; counted from free BCl3's B bonded to 3 Cl; its sort is unchecked against measurements", "r²SCAN": -3.46, "RPBE": -3.39, "PBEsol": -3.12}, {"member": "bare Ru(0001)", "note": "1s of B in BCl3, bonded to 3 Cl, and to 3 Ru of the surface; counted from free BCl3's B bonded to 3 Cl; its sort is unchecked against measurements", "r²SCAN": -3.17, "RPBE": -3.12, "PBEsol": -2.86}, {"member": "Ru(0001), with a quarter layer of O in hcp hollows (2×2)", "note": "1s of B in BCl3, bonded to 3 Cl, and to Ru of the surface; counted from free BCl3's B bonded to 3 Cl; its sort is unchecked against measurements", "r²SCAN": -3.86, "RPBE": -3.74, "PBEsol": -3.5}, {"member": "bare Mo(110)", "note": "1s of B in BCl3, bonded to 3 Cl, and to 3 Mo of the surface; counted from free BCl3's B bonded to 3 Cl; its sort is unchecked against measurements", "r²SCAN": -3.65, "RPBE": -3.56, "PBEsol": -3.32}, {"member": "bare W(110)", "note": "1s of B in BCl3, bonded to 3 Cl, and to 3 W of the surface; counted from free BCl3's B bonded to 3 Cl; its sort is unchecked against measurements", "r²SCAN": -3.28, "RPBE": -3.25, "PBEsol": -3.06}, {"member": "bare TiN(100)", "note": "1s of B in BCl3, bonded to 3 Cl, and to N of the surface; counted from free BCl3's B bonded to 3 Cl; its sort is unchecked against measurements", "r²SCAN": -4.34, "RPBE": -4.34, "PBEsol": -4.16}, {"member": "TiN(111), with a full layer of O in the places of the next N, and H on one O in three", "note": "1s of B in BCl3, bonded to 3 Cl, and to O of the surface; counted from free BCl3's B bonded to 3 Cl; its sort is unchecked against measurements", "r²SCAN": -3.43, "RPBE": -3.48, "PBEsol": -3.37}, {"member": "β-Si₃N₄(0001) with 6.0 NH₂ and 6.0 NH per nm²", "note": "1s of B in BCl3, bonded to 3 Cl, and to N of the surface; counted from free BCl3's B bonded to 3 Cl; its sort is unchecked against measurements", "r²SCAN": -3.41, "HSE06": -3.52, "PBEsol": -3.38}, {"member": "hydroxylated α-Al₂O₃(0001), with 15.3 bridging OH per nm²", "note": "1s of B in BCl3, bonded to 3 Cl, and to O of the surface; counted from free BCl3's B bonded to 3 Cl; its sort is unchecked against measurements", "r²SCAN": -2.57, "HSE06": -2.67, "PBEsol": -2.54}, {"member": "hydroxylated monoclinic HfO₂(-111), with 2.3 terminal OH and 2.3 bridging OH per nm²", "note": "1s of B in BCl3, bonded to 3 Cl, and to O of the surface; counted from free BCl3's B bonded to 3 Cl; its sort is unchecked against measurements", "r²SCAN": -2.11, "HSE06": -2.14, "PBEsol": -2.12}, {"member": "amorphous SiO₂ with 4.1 OH per nm²", "note": "1s of B in BCl3, bonded to 3 Cl, and to O of the surface; counted from free BCl3's B bonded to 3 Cl; its sort is unchecked against measurements", "r²SCAN": -0.87, "HSE06": -0.94, "PBEsol": -0.86}, {"member": "α-cristobalite SiO₂(101) with 4.9 single silanols per nm²", "note": "1s of B in BCl3, bonded to 3 Cl, and to O of the surface; counted from free BCl3's B bonded to 3 Cl; its sort is unchecked against measurements", "r²SCAN": -1.04, "HSE06": -1.11, "PBEsol": -1.05}, {"member": "α-cristobalite SiO₂(101) with 2.4 OSiMe₃ and 2.4 OH per nm²", "note": "1s of B in BCl3, bonded to 3 Cl, and to O of the surface; counted from free BCl3's B bonded to 3 Cl; its sort is unchecked against measurements", "r²SCAN": -1.62, "HSE06": -1.69, "PBEsol": -1.66}], "agreement": {"margin": 0.1, "all methods": {"on_each_member's_sign": {"agree": 14, "disagree": 0}, "on_each_pair's_order": {"agree": 82, "disagree": 0, "too_close_to_tell": 9}}, "PBEsol against r²SCAN": {"on_each_member's_sign": {"agree": 14, "disagree": 0}, "on_each_pair's_order": {"agree": 82, "disagree": 0, "too_close_to_tell": 9}, "mean_difference": 0.154, "mean_absolute_difference_as_percent_of_the_mean_size": 5.6, "mean_absolute_difference_in_changes_between_members_as_percent_of_their_mean_size": 15.0}, "RPBE against r²SCAN": {"on_each_member's_sign": {"agree": 8, "disagree": 0}, "on_each_pair's_order": {"agree": 25, "disagree": 0, "too_close_to_tell": 3}, "mean_difference": 0.0462, "mean_absolute_difference_as_percent_of_the_mean_size": 1.6, "mean_absolute_difference_in_changes_between_members_as_percent_of_their_mean_size": 14.7}, "HSE06 against r²SCAN": {"on_each_member's_sign": {"agree": 6, "disagree": 0}, "on_each_pair's_order": {"agree": 15, "disagree": 0}, "mean_difference": -0.075, "mean_absolute_difference_as_percent_of_the_mean_size": 3.9, "mean_absolute_difference_in_changes_between_members_as_percent_of_their_mean_size": 2.8}}}, {"quantity": "Cl 2p3/2 binding energy from the Fermi level, in eV", "methods_and_checks": ["Plane-wave PAW DFT in VASP 6.6.1, as the difference of total energies with and without a core hole, corrected on a surface for the hole's periodic images. Each functional takes the same structure, which r²SCAN+rVV10 in our DFT code relaxed, mostly from a learned potential's proposal. Each element's binding energies are tied to one measured line, so the functionals' agreement on their size shows little, and it's their changes between members that test them. The runs have a frozen core, and on our test molecules r²SCAN's 2p shifts of Al, Si, P and S were on average 6 to 7% larger than all-electron PySCF's, by up to 0.6 eV, and some metals' were off by as large a share or more. A small shift whose initial- and final-state parts nearly cancel can be off by a larger one. A member with unlike atoms of an element gives the sort that its note names. Unless the quantity names an element, that atom can be of another element from one member to the next, as the one that binds comes first. Outside metals each face has its own zero, its vacuum level, so a change of binding energy between faces includes that of their potentials, and spectra wouldn't show it as it stands. Members can differ in their site and coverage, and their own records have the known errors."], "members": [{"member": "bare Cu(111)", "note": "2p3/2 of Cl in BCl3, bonded to B, and to Cu of the surface; its sort is unchecked against measurements", "r²SCAN": 199.15, "RPBE": 199.18, "PBEsol": 199.16}, {"member": "bare Co(0001)", "note": "2p3/2 of Cl in BCl3, bonded to B, and to Co of the surface; its sort is unchecked against measurements", "r²SCAN": 199.0, "RPBE": 199.17, "PBEsol": 199.17}, {"member": "bare Ru(0001)", "note": "2p3/2 of Cl in BCl3, bonded to B, and to Ru of the surface; its sort is unchecked against measurements", "r²SCAN": 199.29, "RPBE": 199.3, "PBEsol": 199.3}, {"member": "Ru(0001), with a quarter layer of O in hcp hollows (2×2)", "note": "2p3/2 of Cl in BCl3, bonded to B, and to 2 Ru of the surface; its sort is unchecked against measurements", "r²SCAN": 199.04, "RPBE": 199.1, "PBEsol": 199.14}, {"member": "bare Mo(110)", "note": "2p3/2 of Cl in BCl3, bonded to B, and to Mo of the surface; its sort is unchecked against measurements", "r²SCAN": 199.74, "RPBE": 199.74, "PBEsol": 199.74}, {"member": "bare W(110)", "note": "2p3/2 of Cl in BCl3, bonded to B, and to W of the surface; its sort is unchecked against measurements", "r²SCAN": 199.7, "RPBE": 199.73, "PBEsol": 199.74}, {"member": "bare TiN(100)", "note": "2p3/2 of Cl in BCl3, bonded to B, and to Ti of the surface; its sort is unchecked against measurements", "r²SCAN": 200.17, "RPBE": 200.07, "PBEsol": 200.04}, {"member": "TiN(111), with a full layer of O in the places of the next N, and H on one O in three", "note": "2p3/2 of Cl in BCl3, bonded to B; its sort is unchecked against measurements", "r²SCAN": 199.32, "RPBE": 199.32, "PBEsol": 199.33}], "agreement": {"margin": 0.1, "all methods": {"on_each_member's_sign": {"agree": 8, "disagree": 0}, "on_each_pair's_order": {"agree": 23, "disagree": 0, "too_close_to_tell": 5}}, "RPBE against r²SCAN": {"on_each_member's_sign": {"agree": 8, "disagree": 0}, "on_each_pair's_order": {"agree": 23, "disagree": 0, "too_close_to_tell": 5}, "mean_difference": 0.025, "mean_absolute_difference_as_percent_of_the_mean_size": 0.0, "mean_absolute_difference_in_changes_between_members_as_percent_of_their_mean_size": 17.2}, "PBEsol against r²SCAN": {"on_each_member's_sign": {"agree": 8, "disagree": 0}, "on_each_pair's_order": {"agree": 23, "disagree": 0, "too_close_to_tell": 5}, "mean_difference": 0.0263, "mean_absolute_difference_as_percent_of_the_mean_size": 0.0, "mean_absolute_difference_in_changes_between_members_as_percent_of_their_mean_size": 20.1}}}, {"quantity": "shift from free BCl3's Cl bonded to B, in eV", "methods_and_checks": ["Plane-wave PAW DFT in VASP 6.6.1, as the difference of total energies with and without a core hole, corrected on a surface for the hole's periodic images. Each functional takes the same structure, which r²SCAN+rVV10 in our DFT code relaxed, mostly from a learned potential's proposal. Each element's binding energies are tied to one measured line, so the functionals' agreement on their size shows little, and it's their changes between members that test them. The runs have a frozen core, and on our test molecules r²SCAN's 2p shifts of Al, Si, P and S were on average 6 to 7% larger than all-electron PySCF's, by up to 0.6 eV, and some metals' were off by as large a share or more. A small shift whose initial- and final-state parts nearly cancel can be off by a larger one. A member with unlike atoms of an element gives the sort that its note names. Unless the quantity names an element, that atom can be of another element from one member to the next, as the one that binds comes first. Outside metals each face has its own zero, its vacuum level, so a change of binding energy between faces includes that of their potentials, and spectra wouldn't show it as it stands. Members can differ in their site and coverage, and their own records have the known errors."], "members": [{"member": "bare Cu(111)", "note": "2p3/2 of Cl in BCl3, bonded to B, and to Cu of the surface; counted from free BCl3's Cl bonded to B; its sort is unchecked against measurements", "r²SCAN": -2.88, "RPBE": -2.99, "PBEsol": -2.78}, {"member": "bare Co(0001)", "note": "2p3/2 of Cl in BCl3, bonded to B, and to Co of the surface; counted from free BCl3's Cl bonded to B; its sort is unchecked against measurements", "r²SCAN": -2.86, "RPBE": -2.83, "PBEsol": -2.6}, {"member": "bare Ru(0001)", "note": "2p3/2 of Cl in BCl3, bonded to B, and to Ru of the surface; counted from free BCl3's Cl bonded to B; its sort is unchecked against measurements", "r²SCAN": -2.54, "RPBE": -2.62, "PBEsol": -2.39}, {"member": "Ru(0001), with a quarter layer of O in hcp hollows (2×2)", "note": "2p3/2 of Cl in BCl3, bonded to B, and to 2 Ru of the surface; counted from free BCl3's Cl bonded to B; its sort is unchecked against measurements", "r²SCAN": -2.62, "RPBE": -2.66, "PBEsol": -2.43}, {"member": "bare Mo(110)", "note": "2p3/2 of Cl in BCl3, bonded to B, and to Mo of the surface; counted from free BCl3's Cl bonded to B; its sort is unchecked against measurements", "r²SCAN": -2.51, "RPBE": -2.6, "PBEsol": -2.38}, {"member": "bare W(110)", "note": "2p3/2 of Cl in BCl3, bonded to B, and to W of the surface; counted from free BCl3's Cl bonded to B; its sort is unchecked against measurements", "r²SCAN": -2.26, "RPBE": -2.37, "PBEsol": -2.21}, {"member": "bare TiN(100)", "note": "2p3/2 of Cl in BCl3, bonded to B, and to Ti of the surface; counted from free BCl3's Cl bonded to B; its sort is unchecked against measurements", "r²SCAN": -4.0, "RPBE": -4.09, "PBEsol": -3.92}, {"member": "TiN(111), with a full layer of O in the places of the next N, and H on one O in three", "note": "2p3/2 of Cl in BCl3, bonded to B; counted from free BCl3's Cl bonded to B; its sort is unchecked against measurements", "r²SCAN": -4.07, "RPBE": -4.11, "PBEsol": -3.98}, {"member": "β-Si₃N₄(0001) with 6.0 NH₂ and 6.0 NH per nm²", "note": "2p3/2 of Cl in BCl3, bonded to B; counted from free BCl3's Cl bonded to B; its sort is unchecked against measurements", "r²SCAN": -3.76, "HSE06": -3.8, "PBEsol": -3.73}, {"member": "hydroxylated α-Al₂O₃(0001), with 15.3 bridging OH per nm²", "note": "2p3/2 of Cl in BCl3, bonded to B; counted from free BCl3's Cl bonded to B; its sort is unchecked against measurements", "r²SCAN": -3.34, "HSE06": -3.39, "PBEsol": -3.28}, {"member": "hydroxylated monoclinic HfO₂(-111), with 2.3 terminal OH and 2.3 bridging OH per nm²", "note": "2p3/2 of Cl in BCl3, bonded to B, and to Hf of the surface; counted from free BCl3's Cl bonded to B; its sort is unchecked against measurements", "r²SCAN": -2.74, "HSE06": -2.76, "PBEsol": -2.73}, {"member": "amorphous SiO₂ with 4.1 OH per nm²", "note": "2p3/2 of Cl in BCl3, bonded to B; counted from free BCl3's Cl bonded to B; its sort is unchecked against measurements", "r²SCAN": -1.74, "HSE06": -1.76, "PBEsol": -1.71}, {"member": "α-cristobalite SiO₂(101) with 4.9 single silanols per nm²", "note": "2p3/2 of Cl in BCl3, bonded to B; the mean of 1 at -2.08 and 2 at -1.86 in r²SCAN; counted from free BCl3's Cl bonded to B; its sort is unchecked against measurements", "r²SCAN": -1.94, "HSE06": -1.95, "PBEsol": -1.92}, {"member": "α-cristobalite SiO₂(101) with 2.4 OSiMe₃ and 2.4 OH per nm²", "note": "2p3/2 of Cl in BCl3, bonded to B; counted from free BCl3's Cl bonded to B; its sort is unchecked against measurements", "r²SCAN": -2.59, "HSE06": -2.63, "PBEsol": -2.61}], "agreement": {"margin": 0.1, "all methods": {"on_each_member's_sign": {"agree": 14, "disagree": 0}, "on_each_pair's_order": {"agree": 80, "disagree": 1, "too_close_to_tell": 10}}, "PBEsol against r²SCAN": {"on_each_member's_sign": {"agree": 14, "disagree": 0}, "on_each_pair's_order": {"agree": 80, "disagree": 1, "too_close_to_tell": 10}, "mean_difference": 0.0843, "mean_absolute_difference_as_percent_of_the_mean_size": 3.1, "mean_absolute_difference_in_changes_between_members_as_percent_of_their_mean_size": 10.7}, "RPBE against r²SCAN": {"on_each_member's_sign": {"agree": 8, "disagree": 0}, "on_each_pair's_order": {"agree": 23, "disagree": 0, "too_close_to_tell": 5}, "mean_difference": -0.0663, "mean_absolute_difference_as_percent_of_the_mean_size": 2.5, "mean_absolute_difference_in_changes_between_members_as_percent_of_their_mean_size": 7.0}, "HSE06 against r²SCAN": {"on_each_member's_sign": {"agree": 6, "disagree": 0}, "on_each_pair's_order": {"agree": 15, "disagree": 0}, "mean_difference": -0.03, "mean_absolute_difference_as_percent_of_the_mean_size": 1.1, "mean_absolute_difference_in_changes_between_members_as_percent_of_their_mean_size": 1.9}}}, {"quantity": "shift from the substrate's own line, of a surface atom that the species has changed, in eV", "methods_and_checks": ["Plane-wave PAW DFT in VASP 6.6.1, as the difference of total energies with and without a core hole, corrected on a surface for the hole's periodic images. Each functional takes the same structure, which r²SCAN+rVV10 in our DFT code relaxed, mostly from a learned potential's proposal. Each element's binding energies are tied to one measured line, so the functionals' agreement on their size shows little, and it's their changes between members that test them. The runs have a frozen core, and on our test molecules r²SCAN's 2p shifts of Al, Si, P and S were on average 6 to 7% larger than all-electron PySCF's, by up to 0.6 eV, and some metals' were off by as large a share or more. A small shift whose initial- and final-state parts nearly cancel can be off by a larger one. A member with unlike atoms of an element gives the sort that its note names. Unless the quantity names an element, that atom can be of another element from one member to the next, as the one that binds comes first. Outside metals each face has its own zero, its vacuum level, so a change of binding energy between faces includes that of their potentials, and spectra wouldn't show it as it stands. Members can differ in their site and coverage, and their own records have the known errors."], "members": [{"member": "bare Cu(111)", "note": "2p3/2 of surface Cu bonded to 9 Cu, and to B and Cl of the species; its sort is unchecked against measurements", "r²SCAN": -0.01, "RPBE": -0.02, "PBEsol": -0.01}, {"member": "bare Co(0001)", "note": "2p3/2 of surface Co bonded to 9 Co, and to B and Cl of the species; its own record has a doubt; its sort is unchecked against measurements", "r²SCAN": -0.11, "RPBE": -0.11, "PBEsol": -0.11}, {"member": "bare Ru(0001)", "note": "3d5/2 of surface Ru bonded to 9 Ru, and to B and Cl of the species; its sort is unchecked against measurements", "r²SCAN": -0.25, "RPBE": -0.23, "PBEsol": -0.21}, {"member": "Ru(0001), with a quarter layer of O in hcp hollows (2×2)", "note": "3d5/2 of surface Ru bonded to O and 9 Ru, and to B of the species; its sort is unchecked against measurements", "r²SCAN": -0.07, "RPBE": -0.07, "PBEsol": -0.08}, {"member": "bare Mo(110)", "note": "3d5/2 of surface Mo bonded to 10 Mo, and to Cl and B of the species; its sort is unchecked against measurements", "r²SCAN": -0.03, "RPBE": -0.05, "PBEsol": -0.04}, {"member": "bare W(110)", "note": "4f7/2 of surface W bonded to 10 W, and to Cl and B of the species; its sort is unchecked against measurements", "r²SCAN": -0.02, "RPBE": -0.02, "PBEsol": -0.01}, {"member": "bare TiN(100)", "note": "2p3/2 of surface Ti bonded to 5 N, and to Cl of the species; its sort is unchecked against measurements", "r²SCAN": 0.05, "RPBE": 0.03, "PBEsol": 0.03}, {"member": "β-Si₃N₄(0001) with 6.0 NH₂ and 6.0 NH per nm²", "note": "1s of surface N bonded to 2 H and Si, and to B of the species; its sort is unchecked against measurements", "r²SCAN": 3.07, "HSE06": 3.12, "PBEsol": 2.88}, {"member": "hydroxylated α-Al₂O₃(0001), with 15.3 bridging OH per nm²", "note": "1s of surface O bonded to H and Al, and to B of the species; its sort is unchecked against measurements", "r²SCAN": 2.76, "HSE06": 2.78, "PBEsol": 2.61}, {"member": "hydroxylated monoclinic HfO₂(-111), with 2.3 terminal OH and 2.3 bridging OH per nm²", "note": "4f7/2 of surface Hf bonded to 6 O, and to Cl of the species; its sort is unchecked against measurements", "r²SCAN": 0.07, "HSE06": 0.09, "PBEsol": 0.07}, {"member": "amorphous SiO₂ with 4.1 OH per nm²", "note": "1s of surface O bonded to H and Si, and to B of the species; its sort is unchecked against measurements", "r²SCAN": 1.48, "HSE06": 1.52, "PBEsol": 1.49}, {"member": "α-cristobalite SiO₂(101) with 4.9 single silanols per nm²", "note": "1s of surface O bonded to H and Si, and to B of the species; its sort is unchecked against measurements", "r²SCAN": 2.19, "HSE06": 2.22, "PBEsol": 2.12}, {"member": "α-cristobalite SiO₂(101) with 2.4 OSiMe₃ and 2.4 OH per nm²", "note": "1s of surface O bonded to H and Si, and to B of the species; its sort is unchecked against measurements", "r²SCAN": 2.49, "HSE06": 2.52, "PBEsol": 2.4}], "agreement": {"margin": 0.1, "all methods": {"on_each_member's_sign": {"agree": 7, "disagree": 0, "too_close_to_tell": 6}, "on_each_pair's_order": {"agree": 59, "disagree": 0, "too_close_to_tell": 19}}, "PBEsol against r²SCAN": {"on_each_member's_sign": {"agree": 7, "disagree": 0, "too_close_to_tell": 6}, "on_each_pair's_order": {"agree": 60, "disagree": 0, "too_close_to_tell": 18}, "mean_difference": -0.0369, "mean_absolute_difference_as_percent_of_the_mean_size": 4.8, "mean_absolute_difference_in_changes_between_members_as_percent_of_their_mean_size": 5.2}, "RPBE against r²SCAN": {"on_each_member's_sign": {"agree": 2, "disagree": 0, "too_close_to_tell": 5}, "on_each_pair's_order": {"agree": 7, "disagree": 0, "too_close_to_tell": 14}, "mean_difference": -0.00429, "mean_absolute_difference_as_percent_of_the_mean_size": null, "mean_absolute_difference_in_changes_between_members_as_percent_of_their_mean_size": 14.8}, "HSE06 against r²SCAN": {"on_each_member's_sign": {"agree": 5, "disagree": 0, "too_close_to_tell": 1}, "on_each_pair's_order": {"agree": 15, "disagree": 0}, "mean_difference": 0.0317, "mean_absolute_difference_as_percent_of_the_mean_size": 1.6, "mean_absolute_difference_in_changes_between_members_as_percent_of_their_mean_size": 1.1}}}, {"quantity": "B 1s binding energy from the clean face's vacuum level, in eV", "methods_and_checks": ["Plane-wave PAW DFT in VASP 6.6.1, as the difference of total energies with and without a core hole, corrected on a surface for the hole's periodic images. Each functional takes the same structure, which r²SCAN+rVV10 in our DFT code relaxed, mostly from a learned potential's proposal. Each element's binding energies are tied to one measured line, so the functionals' agreement on their size shows little, and it's their changes between members that test them. The runs have a frozen core, and on our test molecules r²SCAN's 2p shifts of Al, Si, P and S were on average 6 to 7% larger than all-electron PySCF's, by up to 0.6 eV, and some metals' were off by as large a share or more. A small shift whose initial- and final-state parts nearly cancel can be off by a larger one. A member with unlike atoms of an element gives the sort that its note names. Unless the quantity names an element, that atom can be of another element from one member to the next, as the one that binds comes first. Outside metals each face has its own zero, its vacuum level, so a change of binding energy between faces includes that of their potentials, and spectra wouldn't show it as it stands. Members can differ in their site and coverage, and their own records have the known errors."], "members": [{"member": "β-Si₃N₄(0001) with 6.0 NH₂ and 6.0 NH per nm²", "note": "1s of B in BCl3, bonded to 3 Cl, and to N of the surface; its sort is unchecked against measurements", "r²SCAN": 196.57, "HSE06": 196.46, "PBEsol": 196.6}, {"member": "hydroxylated α-Al₂O₃(0001), with 15.3 bridging OH per nm²", "note": "1s of B in BCl3, bonded to 3 Cl, and to O of the surface; its sort is unchecked against measurements", "r²SCAN": 197.41, "HSE06": 197.31, "PBEsol": 197.43}, {"member": "hydroxylated monoclinic HfO₂(-111), with 2.3 terminal OH and 2.3 bridging OH per nm²", "note": "1s of B in BCl3, bonded to 3 Cl, and to O of the surface; its sort is unchecked against measurements", "r²SCAN": 197.87, "HSE06": 197.84, "PBEsol": 197.86}, {"member": "amorphous SiO₂ with 4.1 OH per nm²", "note": "1s of B in BCl3, bonded to 3 Cl, and to O of the surface; its sort is unchecked against measurements", "r²SCAN": 199.11, "HSE06": 199.04, "PBEsol": 199.12}, {"member": "α-cristobalite SiO₂(101) with 4.9 single silanols per nm²", "note": "1s of B in BCl3, bonded to 3 Cl, and to O of the surface; its sort is unchecked against measurements", "r²SCAN": 198.94, "HSE06": 198.87, "PBEsol": 198.93}, {"member": "α-cristobalite SiO₂(101) with 2.4 OSiMe₃ and 2.4 OH per nm²", "note": "1s of B in BCl3, bonded to 3 Cl, and to O of the surface; its sort is unchecked against measurements", "r²SCAN": 198.36, "HSE06": 198.29, "PBEsol": 198.32}], "agreement": {"margin": 0.1, "all methods": {"on_each_member's_sign": {"agree": 6, "disagree": 0}, "on_each_pair's_order": {"agree": 15, "disagree": 0}}, "HSE06 against r²SCAN": {"on_each_member's_sign": {"agree": 6, "disagree": 0}, "on_each_pair's_order": {"agree": 15, "disagree": 0}, "mean_difference": -0.075, "mean_absolute_difference_as_percent_of_the_mean_size": 0.0, "mean_absolute_difference_in_changes_between_members_as_percent_of_their_mean_size": 2.8}, "PBEsol against r²SCAN": {"on_each_member's_sign": {"agree": 6, "disagree": 0}, "on_each_pair's_order": {"agree": 15, "disagree": 0}, "mean_difference": 0.0, "mean_absolute_difference_as_percent_of_the_mean_size": 0.0, "mean_absolute_difference_in_changes_between_members_as_percent_of_their_mean_size": 2.6}}}, {"quantity": "Cl 2p3/2 binding energy from the clean face's vacuum level, in eV", "methods_and_checks": ["Plane-wave PAW DFT in VASP 6.6.1, as the difference of total energies with and without a core hole, corrected on a surface for the hole's periodic images. Each functional takes the same structure, which r²SCAN+rVV10 in our DFT code relaxed, mostly from a learned potential's proposal. Each element's binding energies are tied to one measured line, so the functionals' agreement on their size shows little, and it's their changes between members that test them. The runs have a frozen core, and on our test molecules r²SCAN's 2p shifts of Al, Si, P and S were on average 6 to 7% larger than all-electron PySCF's, by up to 0.6 eV, and some metals' were off by as large a share or more. A small shift whose initial- and final-state parts nearly cancel can be off by a larger one. A member with unlike atoms of an element gives the sort that its note names. Unless the quantity names an element, that atom can be of another element from one member to the next, as the one that binds comes first. Outside metals each face has its own zero, its vacuum level, so a change of binding energy between faces includes that of their potentials, and spectra wouldn't show it as it stands. Members can differ in their site and coverage, and their own records have the known errors."], "members": [{"member": "β-Si₃N₄(0001) with 6.0 NH₂ and 6.0 NH per nm²", "note": "2p3/2 of Cl in BCl3, bonded to B; its sort is unchecked against measurements", "r²SCAN": 203.12, "HSE06": 203.09, "PBEsol": 203.14}, {"member": "hydroxylated α-Al₂O₃(0001), with 15.3 bridging OH per nm²", "note": "2p3/2 of Cl in BCl3, bonded to B; its sort is unchecked against measurements", "r²SCAN": 203.53, "HSE06": 203.5, "PBEsol": 203.59}, {"member": "hydroxylated monoclinic HfO₂(-111), with 2.3 terminal OH and 2.3 bridging OH per nm²", "note": "2p3/2 of Cl in BCl3, bonded to B, and to Hf of the surface; its sort is unchecked against measurements", "r²SCAN": 204.14, "HSE06": 204.13, "PBEsol": 204.14}, {"member": "amorphous SiO₂ with 4.1 OH per nm²", "note": "2p3/2 of Cl in BCl3, bonded to B; its sort is unchecked against measurements", "r²SCAN": 205.13, "HSE06": 205.14, "PBEsol": 205.15}, {"member": "α-cristobalite SiO₂(101) with 4.9 single silanols per nm²", "note": "2p3/2 of Cl in BCl3, bonded to B; the mean of 1 at 204.79 and 2 at 205.01 in r²SCAN; its sort is unchecked against measurements", "r²SCAN": 204.94, "HSE06": 204.94, "PBEsol": 204.95}, {"member": "α-cristobalite SiO₂(101) with 2.4 OSiMe₃ and 2.4 OH per nm²", "note": "2p3/2 of Cl in BCl3, bonded to B; its sort is unchecked against measurements", "r²SCAN": 204.29, "HSE06": 204.27, "PBEsol": 204.26}], "agreement": {"margin": 0.1, "all methods": {"on_each_member's_sign": {"agree": 6, "disagree": 0}, "on_each_pair's_order": {"agree": 15, "disagree": 0}}, "HSE06 against r²SCAN": {"on_each_member's_sign": {"agree": 6, "disagree": 0}, "on_each_pair's_order": {"agree": 15, "disagree": 0}, "mean_difference": -0.0133, "mean_absolute_difference_as_percent_of_the_mean_size": 0.0, "mean_absolute_difference_in_changes_between_members_as_percent_of_their_mean_size": 2.1}, "PBEsol against r²SCAN": {"on_each_member's_sign": {"agree": 6, "disagree": 0}, "on_each_pair's_order": {"agree": 15, "disagree": 0}, "mean_difference": 0.0133, "mean_absolute_difference_as_percent_of_the_mean_size": 0.0, "mean_absolute_difference_in_changes_between_members_as_percent_of_their_mean_size": 3.6}}}]}